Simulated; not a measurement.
{"material": "P6₃/mmc Ta₄AlC₃(0001) on Pnma PtSi(101)", "family": "joints between two conductors", "design": {"substrate": "PtSi", "film": "Ta4AlC3", "fit": 1}, "method": "One abrupt interface between two stoichiometric slabs in vacuum, at 0 K, with the film strained to the substrate. Indices are on the axes of each space group's standard setting. Each crystal was relaxed beforehand in r²SCAN+rVV10 in VASP. The learned potential PET-MAD ranked its faces and endings, and with D3 chose the arrangement, and but for magnetic metals and some other magnets set the film's thinning and inner displacements and each slab's far face, which DFT holds as they are. r²SCAN+rVV10 in our DFT code (PAW, 480 eV, dipole correction) relaxed up to 6 Å on each side of the interface, and the same atoms of each slab alone, for up to three pairs of endings. The values are those of the pair with the highest work of separation less the cost of its two cuts, which is the potential's less what the bare slabs gain in DFT.", "check_against_measurements": {"summary": "The works were compared with published values for 30 pairs. The 6 pairs of solid elements, whose values rest on estimated surface energies, were 0.27 J/m² off (root mean square), but the 24 of a metal on a carbide, nitride or boride, mostly measured as liquid drops and then raised by 28% (the median by which the solid metals' calculated surface energies exceed their liquids' measured surface tensions), were 1.3 J/m² too high on average, and their differences hardly beat predicting none (1.15 against 1.26 J/m²). The work functions of 41 faces, nearly all of elements, were 0.31 eV off, and 0.11 eV too low on average. Works between other compounds, and the distance, are unchecked. About a fifth of the library was added after this comparison: most of its magnets, ordered alloys and semimetals, every crystal of over 24 atoms, and those with Pr, Nd or a noble gas.", "properties": {"work of separation": {"bar": "missed, with an error in a change of 1.18 J/m², against a bar of 0.45 and 1.44 for predicting no change", "least_change_taken_as_resolved": "1.45 J/m²"}, "contact potential": {"bar": "missed, with an error in a change of 0.41 eV, against a bar of 0.30 and 0.82 for predicting no change", "least_change_taken_as_resolved": "0.45 eV"}}}, "warnings": ["Nothing tests how far the two crystals would react in time, or whether this interface could be grown. Other faces, endings or oxygen contents can give very different values."], "substrate": {"formula": "PtSi", "space_group": "Pnma", "lattice_lengths_A": [5.611, 3.606, 5.932], "face": "(101)", "cells_in_the_ending": 1, "outer_planes_before_relaxing": "Pt₂Si, Si at 0.9 Å, Si at 1.7 Å, Pt₂Si at 2.5 Å", "on_the_relaxed_bare_face": "each element's outermost atom lies at a depth of 0.0 Å for Si and 0.1 Å for Pt", "bare_work_function_eV": 5.1}, "film": {"formula": "Ta4AlC3", "space_group": "P6_3/mmc", "lattice_lengths_A": [3.118, 3.118, 24.13], "face": "(0001)", "cells_in_the_ending": 1, "outer_planes_before_relaxing": "Ta, C at 1.2 Å, Ta at 2.5 Å", "on_the_relaxed_bare_face": "each element's outermost atom lies at a depth of 0.0 Å for Ta, 1.2 Å for C and 9.8 Å for Al", "note": "The lattice lengths are the unstrained crystal's, and the bare levels the strained film's.", "bare_work_function_eV": 4.94}, "fit": "14 cells of Ta₄AlC₃(0001) on 4 of PtSi(101), with [5-4-10] along [10-1], in 117.8 Å² and 208 atoms; the film is strained by +0.9% and −1.0% in the plane and +0.2% along its normal", "values": {"work_of_separation_J_per_m2": 4.24, "shortest_distance_across_A": 2.56, "contact_potential_eV": -0.16}, "standard_errors": {}, "definitions": {"work_of_separation_J_per_m2": "The energy to part the interface into two relaxed slabs, with the film still strained.", "shortest_distance_across_A": "The shortest distance between an atom of the substrate and one of the film.", "contact_potential_eV": "The film's work function less the substrate's, on the bare faces that join."}, "search": ["the learned potential PET-MAD, with D3's dispersion, relaxed 32 placings of 2 pairs of endings, and has a work of separation of 4.57 J/m² for this one", "PtSi ends, before relaxing and in one cell of its face, in Pt₂Si, Si at 0.9 Å, Si at 1.7 Å, Pt₂Si at 2.5 Å", "Ta₄AlC₃ ends, before relaxing and in one cell of its face, in Ta, C at 1.2 Å, Ta at 2.5 Å"], "other_endings": ["in the same DFT with Ta₄AlC₃ ending in Al, Ta at 2.2 Å, which ranks 0.69 J/m² behind: contact potential −0.67 eV and work of separation 3.56 J/m², with a bare work function of 4.42 eV for Ta₄AlC₃ and Al–Pt nearest across (its joined cell's furthest atom, of Al, moved 0.43 Å)"], "bonding": "shortest distance across 2.56 Å (Ta–Pt, the film's atom first); contacts within 1.17 times their covalent radii and 0.7 Å of both atoms' shortest: Ta–Pt 17.0 per nm² at 2.56–3.17 Å, Ta–Si 12.7 per nm² at 2.62–3.24 Å", "structure": {"cell_A": [[0.0, 8.165, 0.0], [-14.425, 0.0, 0.0], [0.0, 0.0, 35.84]], "symbols": "Pt Pt Si Si Si Si Pt Pt Pt Pt Si Si Si Si Pt Pt Pt Pt Si Si Si Si Pt Pt Pt Pt Si Si Si Si Pt Pt Pt Pt Si Si Si Si Pt Pt Pt Pt Si Si Si Si Pt Pt Pt Pt Si Si Si Si Pt Pt Pt Pt Si Si Si Si Pt Pt Pt Pt Si Si Si Si Pt Pt Pt Pt Si Si Si Si Pt Pt Pt Pt Si Si Si Si Pt Pt Pt Pt Si Si Si Si Pt Pt Al Ta C Ta C Ta C Ta Al Ta C Ta C Ta C Ta Al Ta C Ta C Ta C Ta Al Ta C Ta C Ta C Ta Al Ta C Ta C Ta C Ta Al Ta C Ta C Ta C Ta Al Ta C Ta C Ta C Ta Al Ta C Ta C Ta C Ta Al Ta C Ta C Ta C Ta Al Ta C Ta C Ta C Ta Al Ta C Ta C Ta C Ta Al Ta C Ta C Ta C Ta Al Ta C Ta C Ta C Ta Al Ta C Ta C Ta C Ta", "substrate_atoms": 96, "positions_from_the_learned_potential_A": [[-8.12, 4.35, 6.77], [-9.92, 0.2, 6.81], [-9.92, 5.94, 6.68], [-9.92, 2.58, 7.34], [-8.11, 0.48, 8.25], [-8.11, 5.23, 8.92], [-8.12, 2.79, 9.17], [-9.91, 6.8, 9.2], [-8.11, 0.4, 10.7], [-9.92, 4.45, 10.76], [-9.91, 2.04, 10.87], [-9.92, 6.82, 11.58], [-8.11, 4.74, 12.35], [-8.11, 1.36, 13.06], [-8.14, 7.12, 13.18], [-9.88, 3.05, 13.18], [-8.05, 4.78, 14.72], [-10.02, 0.72, 14.7], [-9.84, 6.47, 14.98], [-9.94, 2.98, 15.61], [-7.79, 1.07, 17.0], [-7.82, 5.86, 17.06], [-8.2, 3.45, 17.14], [-9.54, 7.56, 17.12], [-4.51, 4.35, 6.77], [-6.31, 0.2, 6.81], [-6.31, 5.94, 6.68], [-6.31, 2.58, 7.34], [-4.51, 0.48, 8.25], [-4.5, 5.23, 8.92], [-4.51, 2.79, 9.17], [-6.3, 6.8, 9.2], [-4.5, 0.4, 10.7], [-6.32, 4.45, 10.76], [-6.31, 2.04, 10.87], [-6.31, 6.82, 11.58], [-4.51, 4.74, 12.35], [-4.49, 1.37, 13.01], [-4.54, 7.12, 13.17], [-6.26, 3.01, 13.19], [-4.39, 4.74, 14.75], [-6.37, 0.66, 14.78], [-6.23, 6.38, 14.92], [-6.44, 2.98, 15.59], [-4.45, 0.97, 16.43], [-4.18, 5.65, 17.16], [-4.67, 3.23, 17.13], [-5.95, 7.36, 17.14], [-0.91, 4.35, 6.77], [-2.71, 0.2, 6.81], [-2.71, 5.94, 6.68], [-2.71, 2.58, 7.34], [-0.9, 0.48, 8.25], [-0.89, 5.23, 8.92], [-0.91, 2.79, 9.17], [-2.7, 6.8, 9.2], [-0.9, 0.4, 10.7], [-2.71, 4.45, 10.76], [-2.7, 2.04, 10.87], [-2.7, 6.82, 11.58], [-0.9, 4.74, 12.35], [-0.87, 1.37, 13.0], [-0.94, 7.09, 13.16], [-2.62, 3.03, 13.2], [-0.77, 4.81, 14.82], [-2.74, 0.66, 14.68], [-2.63, 6.39, 14.95], [-2.76, 2.99, 15.63], [-0.86, 0.92, 16.43], [-0.73, 5.76, 17.36], [-0.94, 3.16, 17.11], [-2.59, 7.51, 17.12], [-11.73, 4.35, 6.77], [-13.52, 0.2, 6.81], [-13.52, 5.94, 6.68], [-13.53, 2.58, 7.34], [-11.72, 0.48, 8.25], [-11.71, 5.23, 8.92], [-11.73, 2.79, 9.17], [-13.51, 6.8, 9.2], [-11.71, 0.4, 10.7], [-13.53, 4.45, 10.76], [-13.52, 2.04, 10.87], [-13.52, 6.82, 11.58], [-11.72, 4.74, 12.35], [-11.7, 1.36, 13.04], [-11.75, 7.1, 13.17], [-13.45, 3.06, 13.17], [-11.63, 4.84, 14.82], [-13.6, 0.72, 14.63], [-13.46, 6.48, 15.01], [-13.5, 3.0, 15.61], [-11.42, 0.95, 16.99], [-11.6, 5.9, 17.25], [-11.72, 3.3, 17.14], [-13.35, 7.67, 17.12], [-1.1, 7.38, 29.16], [-13.81, 6.81, 26.97], [-14.16, 0.4, 25.77], [-1.11, 7.4, 24.49], [-13.82, 6.85, 23.2], [-14.19, 0.44, 21.85], [-1.14, 7.48, 20.56], [-13.85, 6.79, 19.5], [-3.16, 1.55, 29.16], [-1.45, 0.98, 26.97], [-1.8, 2.73, 25.77], [-3.17, 1.57, 24.49], [-1.48, 0.99, 23.18], [-1.8, 2.72, 21.83], [-3.15, 1.59, 20.48], [-1.42, 1.07, 19.25], [-2.13, 4.47, 29.16], [-0.42, 3.9, 26.97], [-0.76, 5.65, 25.77], [-2.14, 4.49, 24.49], [-0.43, 3.91, 23.17], [-0.8, 5.71, 21.91], [-2.14, 4.54, 20.66], [-0.43, 4.03, 19.51], [-6.25, 0.97, 29.16], [-4.54, 0.4, 26.97], [-4.89, 2.15, 25.77], [-6.26, 0.99, 24.49], [-4.56, 0.41, 23.17], [-4.87, 2.14, 21.8], [-6.26, 0.98, 20.49], [-4.51, 0.43, 19.27], [-5.22, 3.88, 29.16], [-3.51, 3.31, 26.97], [-3.86, 5.07, 25.77], [-5.23, 3.9, 24.49], [-3.53, 3.33, 23.16], [-3.91, 5.11, 21.84], [-5.23, 3.9, 20.52], [-3.44, 3.4, 19.42], [-4.19, 6.8, 29.16], [-2.48, 6.23, 26.97], [-2.83, 7.98, 25.77], [-4.2, 6.82, 24.49], [-2.52, 6.26, 23.18], [-2.85, 8.03, 21.81], [-4.27, 6.85, 20.52], [-2.49, 6.26, 19.44], [-9.34, 0.38, 29.16], [-7.63, 7.98, 26.97], [-7.98, 1.57, 25.77], [-9.35, 0.4, 24.49], [-7.64, 8.0, 23.18], [-7.99, 1.57, 21.8], [-9.4, 0.43, 20.5], [-7.68, 7.96, 19.35], [-8.31, 3.3, 29.16], [-6.6, 2.73, 26.97], [-6.95, 4.48, 25.77], [-8.32, 3.32, 24.49], [-6.6, 2.73, 23.15], [-6.94, 4.47, 21.82], [-8.34, 3.3, 20.51], [-6.62, 2.71, 19.34], [-7.28, 6.22, 29.16], [-5.57, 5.65, 26.97], [-5.92, 7.4, 25.77], [-7.29, 6.24, 24.49], [-5.6, 5.66, 23.17], [-5.95, 7.43, 21.81], [-7.33, 6.23, 20.58], [-5.65, 5.65, 19.33], [-12.43, 7.97, 29.16], [-10.72, 7.4, 26.97], [-11.07, 0.98, 25.77], [-12.44, 7.99, 24.49], [-10.72, 7.42, 23.2], [-11.06, 1.01, 21.84], [-12.5, 8.07, 20.59], [-10.88, 7.42, 19.4], [-11.4, 2.72, 29.16], [-9.69, 2.15, 26.97], [-10.04, 3.9, 25.77], [-11.41, 2.74, 24.49], [-9.69, 2.16, 23.17], [-10.03, 3.89, 21.83], [-11.4, 2.72, 20.54], [-9.74, 2.14, 19.21], [-10.37, 5.63, 29.16], [-8.66, 5.06, 26.97], [-9.01, 6.82, 25.77], [-10.38, 5.65, 24.49], [-8.67, 5.08, 23.16], [-9.02, 6.86, 21.84], [-10.4, 5.71, 20.63], [-8.73, 5.08, 19.4], [-0.07, 2.13, 29.16], [-12.78, 1.56, 26.97], [-13.13, 3.32, 25.77], [-0.08, 2.15, 24.49], [-12.79, 1.57, 23.19], [-13.12, 3.3, 21.87], [-0.08, 2.19, 20.56], [-12.82, 1.64, 19.3], [-13.46, 5.05, 29.16], [-11.75, 4.48, 26.97], [-12.1, 6.23, 25.77], [-13.47, 5.07, 24.49], [-11.75, 4.5, 23.18], [-12.1, 6.29, 21.91], [-13.47, 5.1, 20.72], [-11.79, 4.56, 19.52]], "relaxed_positions_A": [[-8.12, 4.35, 6.77], [-9.92, 0.2, 6.81], [-9.92, 5.94, 6.68], [-9.92, 2.58, 7.34], [-8.11, 0.48, 8.25], [-8.11, 5.23, 8.92], [-8.12, 2.79, 9.17], [-9.91, 6.8, 9.2], [-8.11, 0.4, 10.7], [-9.92, 4.45, 10.76], [-9.91, 2.04, 10.87], [-9.92, 6.82, 11.58], [-8.11, 4.74, 12.35], [-8.11, 1.38, 13.06], [-8.13, 7.15, 13.17], [-9.89, 3.06, 13.21], [-8.06, 4.8, 14.72], [-9.97, 0.71, 14.71], [-9.85, 6.46, 14.99], [-9.94, 3.0, 15.65], [-7.88, 1.01, 16.83], [-7.88, 5.83, 17.07], [-8.14, 3.39, 17.15], [-9.63, 7.53, 17.15], [-4.51, 4.35, 6.77], [-6.31, 0.2, 6.81], [-6.31, 5.94, 6.68], [-6.31, 2.58, 7.34], [-4.51, 0.48, 8.25], [-4.5, 5.23, 8.92], [-4.51, 2.79, 9.17], [-6.3, 6.8, 9.2], [-4.5, 0.4, 10.7], [-6.32, 4.45, 10.76], [-6.31, 2.04, 10.87], [-6.31, 6.82, 11.58], [-4.51, 4.74, 12.35], [-4.49, 1.38, 13.02], [-4.52, 7.13, 13.16], [-6.27, 3.03, 13.19], [-4.43, 4.77, 14.73], [-6.31, 0.67, 14.76], [-6.24, 6.4, 14.94], [-6.41, 3.0, 15.58], [-4.45, 1.0, 16.51], [-4.29, 5.72, 17.13], [-4.7, 3.33, 17.18], [-6.06, 7.41, 17.16], [-0.91, 4.35, 6.77], [-2.71, 0.2, 6.81], [-2.71, 5.94, 6.68], [-2.71, 2.58, 7.34], [-0.9, 0.48, 8.25], [-0.89, 5.23, 8.92], [-0.91, 2.79, 9.17], [-2.7, 6.8, 9.2], [-0.9, 0.4, 10.7], [-2.71, 4.45, 10.76], [-2.7, 2.04, 10.87], [-2.7, 6.82, 11.58], [-0.9, 4.74, 12.35], [-0.87, 1.39, 13.03], [-0.93, 7.13, 13.15], [-2.65, 3.04, 13.21], [-0.79, 4.82, 14.77], [-2.74, 0.66, 14.72], [-2.63, 6.4, 14.96], [-2.8, 3.01, 15.64], [-0.9, 0.95, 16.47], [-0.76, 5.74, 17.34], [-0.99, 3.24, 17.12], [-2.6, 7.47, 17.14], [-11.73, 4.35, 6.77], [-13.52, 0.2, 6.81], [-13.52, 5.94, 6.68], [-13.53, 2.58, 7.34], [-11.72, 0.48, 8.25], [-11.71, 5.23, 8.92], [-11.73, 2.79, 9.17], [-13.51, 6.8, 9.2], [-11.71, 0.4, 10.7], [-13.53, 4.45, 10.76], [-13.52, 2.04, 10.87], [-13.52, 6.82, 11.58], [-11.72, 4.74, 12.35], [-11.7, 1.38, 13.04], [-11.75, 7.13, 13.16], [-13.47, 3.06, 13.21], [-11.64, 4.85, 14.81], [-13.56, 0.7, 14.68], [-13.46, 6.46, 15.01], [-13.54, 3.0, 15.64], [-11.53, 0.95, 16.8], [-11.62, 5.84, 17.26], [-11.75, 3.29, 17.17], [-13.38, 7.62, 17.15], [-1.12, 7.38, 29.23], [-13.84, 6.82, 27.04], [-14.18, 0.4, 25.84], [-1.13, 7.41, 24.56], [-13.85, 6.85, 23.26], [-14.22, 0.45, 21.89], [-1.15, 7.45, 20.6], [-13.85, 6.8, 19.52], [-3.18, 1.55, 29.23], [-1.47, 0.98, 27.04], [-1.82, 2.74, 25.84], [-3.19, 1.57, 24.56], [-1.49, 0.99, 23.24], [-1.83, 2.74, 21.9], [-3.18, 1.58, 20.53], [-1.45, 1.07, 19.31], [-2.15, 4.47, 29.23], [-0.44, 3.9, 27.04], [-0.79, 5.65, 25.84], [-2.16, 4.49, 24.56], [-0.46, 3.91, 23.25], [-0.8, 5.68, 21.96], [-2.15, 4.53, 20.68], [-0.44, 4.01, 19.53], [-6.27, 0.97, 29.23], [-4.56, 0.4, 27.04], [-4.91, 2.15, 25.84], [-6.28, 0.99, 24.56], [-4.58, 0.41, 23.22], [-4.92, 2.15, 21.86], [-6.3, 1.0, 20.54], [-4.58, 0.42, 19.34], [-5.24, 3.89, 29.23], [-3.53, 3.32, 27.04], [-3.88, 5.07, 25.84], [-5.25, 3.91, 24.56], [-3.55, 3.32, 23.23], [-3.9, 5.09, 21.9], [-5.24, 3.9, 20.59], [-3.47, 3.37, 19.46], [-4.21, 6.8, 29.23], [-2.5, 6.23, 27.04], [-2.85, 7.99, 25.84], [-4.22, 6.82, 24.56], [-2.52, 6.26, 23.24], [-2.87, 8.02, 21.86], [-4.27, 6.84, 20.58], [-2.52, 6.26, 19.48], [-9.36, 0.39, 29.23], [-7.65, 7.98, 27.04], [-8.0, 1.57, 25.84], [-9.38, 0.41, 24.56], [-7.66, 8.0, 23.23], [-8.0, 1.58, 21.86], [-9.41, 0.43, 20.58], [-7.71, 7.97, 19.4], [-8.33, 3.3, 29.23], [-6.62, 2.73, 27.04], [-6.97, 4.49, 25.84], [-8.35, 3.32, 24.56], [-6.63, 2.74, 23.22], [-6.97, 4.5, 21.87], [-8.36, 3.32, 20.59], [-6.65, 2.76, 19.4], [-7.3, 6.22, 29.23], [-5.59, 5.65, 27.04], [-5.94, 7.4, 25.84], [-7.31, 6.24, 24.56], [-5.61, 5.67, 23.23], [-5.96, 7.42, 21.86], [-7.35, 6.25, 20.61], [-5.63, 5.65, 19.39], [-12.45, 7.97, 29.23], [-10.74, 7.4, 27.04], [-11.09, 0.99, 25.84], [-12.47, 7.99, 24.56], [-10.74, 7.43, 23.25], [-11.09, 1.03, 21.9], [-12.51, 8.05, 20.66], [-10.86, 7.44, 19.44], [-11.42, 2.72, 29.23], [-9.71, 2.15, 27.04], [-10.06, 3.9, 25.84], [-11.44, 2.74, 24.56], [-9.71, 2.16, 23.23], [-10.06, 3.91, 21.9], [-11.43, 2.74, 20.61], [-9.73, 2.18, 19.32], [-10.39, 5.63, 29.23], [-8.68, 5.07, 27.04], [-9.03, 6.82, 25.84], [-10.41, 5.66, 24.56], [-8.69, 5.08, 23.23], [-9.05, 6.84, 21.9], [-10.42, 5.71, 20.66], [-8.73, 5.09, 19.43], [-0.09, 2.14, 29.23], [-12.81, 1.57, 27.04], [-13.15, 3.32, 25.84], [-0.1, 2.16, 24.56], [-12.81, 1.58, 23.24], [-13.16, 3.33, 21.92], [-0.09, 2.18, 20.59], [-12.78, 1.63, 19.37], [-13.48, 5.05, 29.23], [-11.78, 4.48, 27.04], [-12.12, 6.24, 25.84], [-13.5, 5.07, 24.56], [-11.77, 4.49, 23.25], [-12.14, 6.27, 21.96], [-13.49, 5.1, 20.73], [-11.79, 4.55, 19.56]], "largest_force_eV_per_A": 0.051}, "run_times": ["structure search with the learned potential PET-MAD and D3 (208 atoms): 252 s on 16 vCPUs (AMD EPYC).", "r²SCAN+rVV10 relaxation of a slab in our DFT code, 5 runs (96 to 208 atoms): 66 to 608 s each on 16 vCPUs (AMD EPYC, Intel Xeon).", "r²SCAN+rVV10 single point of a slab in our DFT code, 5 runs (96 to 208 atoms): 47 to 694 s each on 16 vCPUs (Intel Xeon)."]}